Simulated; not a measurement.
{"formula": "Cu2Ag3In4", "space_group": "C2/m", "property": "orbital make-up of the electronic states", "method": {"name": "r²SCAN, with Löwdin's projections of the states", "program": "our DFT code", "known_error": "In our tests on 61 crystals, our DFT code and VASP agreed within 0.05 eV on a centre and 1 point on a share nine times in ten, but another choice of orbitals often changes a share by 10 to 60% of itself, and typically moves a centre by 0.1 eV, or by 0.3 for an early metal's d and 0.7 for a metal's p."}, "notes": ["Our DFT code projects the states on free atoms' orbitals, made orthogonal by Löwdin's method, and our own script averages over energy, so counts and shares are approximate.", "A shell's centre is the mean energy of the middle 80% of its filled states, over all its element's atoms, and its marks are the means around their 10% and 90% points. Its count includes its share of the bonds, so a formally empty shell has one too.", "Energies are from the Fermi level, and states are counted down to −12 eV, or −17 for In 5s and In 5p. A shell may have gaps between its marks, so its centre is a mean and needn't be a level. Weight in a distant band can pull a mark far out, and the centre too.", "Densities of states are of both spins, and are converged to about 5%, except beside narrow peaks and in dips. Those at the Fermi level are averaged over about 0.1 eV, so beside a steep edge they take in its tail.", "The rest of the states lies in shells that aren't named, such as most elements' outer s, or in no orbital, as between the atoms. Most metals' empty p shells aren't projected on, so their neighbours' counts and shares take in part of that weight.", "These states are calculated without spin–orbit coupling, which would split In 5p."], "values": {"filled_shells": {"Cu 3d": {"electrons_per_atom": 9.8, "centre_eV": -3.29, "lower_mark_eV": -4.2, "upper_mark_eV": -2.7}, "Ag 4d": {"electrons_per_atom": 9.8, "centre_eV": -5.24, "lower_mark_eV": -6.2, "upper_mark_eV": -3.9}, "In 5s": {"electrons_per_atom": 1.3, "centre_eV": -5.65, "lower_mark_eV": -8.5, "upper_mark_eV": -1.3}, "In 5p": {"electrons_per_atom": 2.3, "centre_eV": -3.28, "lower_mark_eV": -7.2, "upper_mark_eV": -0.6}}, "states_at_the_fermi_level_per_eV_per_atom": 0.29, "mean_states_per_eV_per_atom_in_ranges_from_the_fermi_level": {"−1.5 to 0 eV": 0.34, "−0.3 to 0 eV": 0.28, "0 to 0.3 eV": 0.29, "0 to 1.5 eV": 0.3}, "shares_at_the_fermi_level_percent": {"In 5p": 59, "In 5s": 14, "Cu 3d": 6, "Ag 4d": 5, "the rest": 15}, "states_at_the_fermi_level_per_eV_per_atom_of_its_element": {"Cu 3d": 0.073, "Ag 4d": 0.047, "In 5s": 0.094, "In 5p": 0.39}}, "structure": {"cell": {"a": 13.464, "b": 4.361, "c": 6.835, "beta": 118.07}, "sites": [["Cu", "4i", 0.3767, 0, 0.9816], ["Ag", "2a", 0, 0, 0], ["Ag", "4i", 0.0991, 0, 0.7046], ["In", "4i", 0.2415, 0, 0.1918], ["In", "4i", 0.4258, 0, 0.6418]], "relaxed_in": "r²SCAN", "starting_structure": "a calculated one from the Alexandria database"}, "ground_state": {"method": "r²SCAN", "program": "our DFT code", "energy_above_hull_meV_per_atom": 93, "magnetic_order": "none"}, "notes_on_the_results": {"notes": ["Within 1.5 eV of the Fermi level the density of states, per eV and atom and averaged over about 0.1 eV, is highest (0.41) at −1.10 eV. Within 1.5 eV of the Fermi level it is lowest (0.27) at −0.20 eV."]}, "run_times": {"this_property": ["Our DFT code, r²SCAN single point with density of states (9 atoms, 486 k-points, 2,816-point k-mesh for the density of states): 52 s on 16 vCPUs (AMD EPYC)."]}}